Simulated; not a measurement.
{"film": "organosilicate glass (SiCOH) with one methyl group to three Si", "guest": "Pd", "method": "Plane-wave PAW DFT in our DFT code, at Γ, in fixed periodic cells with one added atom of the guest. Many starts were proposed by a learned potential, and r²SCAN found every structure here, with a cutoff of 330 eV, coarse grids and a held total spin. Energies are single points at those structures, with a free spin and the program's search for lower electronic states, in r²SCAN, r²SCAN+rVV10 and PBEsol at 570 eV, and in HSE06 and DD-PBE0 at 510 eV. (The cutoffs are smooth, and the program's warnings quote their upper ends, 10% higher.) Another method may prefer another site, spin or path than r²SCAN's. DD-PBE0 is PBE0 with 1/ε∞ of exact exchange, here 0.48. A full shell with a wide gap was tested for a magnetic state only in r²SCAN. There is no spin–orbit coupling, and no thermal or zero-point term. A cell's highest filled and lowest empty Kohn–Sham levels are given where they lie at the guest, shifted for its images, which can put them outside the gap.", "cells": "The film is modelled by 5 periodic cells, with no surface, which were chosen from 12 for a low energy and a wide gap. Each was built from chosen groups, with no dangling bond, by Wooten, Winer and Weaire's bond switching on our own rough springs, at a chosen 1.72 g/cm³, so its chemistry is assumed, and a deposited film has more defects. The learned potential PET-MAD-S 1.6 then relaxed each, with or without a brief anneal, and kept whichever of 60 or more local disturbances lowered it, and r²SCAN+rVV10 relaxed it to zero stress. This record uses 3 of them.", "check_against_measurements": "We found no measured energy of solution or charge level to check these against. Ten ions' bonds in silica, two silicate glasses and As₂Se₃ were a mean of 3.7% from those in X-ray absorption, and mostly too long, which missed our mark of 3%. The measured ions have compensating charges nearby, which these lack, and six are in a glass of another composition.", "known_errors": "Cells scatter by a median 0.14 eV, and in 10 trials another seed's first search moved the stablest energy by a mean of 0.15 eV (each about 6% of a typical one), and at worst by 0.65 eV. In cells four times as large, 9 energies at charge +1 moved by a mean of 0.02 eV (about 1%), 16 at +2 by 0.10 eV (2%), and 10 at higher charges by 0.25 eV (5%), and at worst by 0.53 eV. About a tenth of charged sites have a potential that is centred away from the guest, and can be further off. VASP's r²SCAN, at the same structures, differed from 21 energies of solution by a mean of 0.04 eV (1.5%). A search twice as hard found a site over 0.1 eV lower for 16 of 81 charges, and ended that much higher for 3. Real films have rarer and deeper sites, and other defects, than a few small cells do, and their density may differ.", "film_alone": {"atoms_in_a_cell": {"Si": 30, "C": 10, "O": 55, "H": 30}, "density_g_per_cm3": 1.79, "r²SCAN_permittivity_at_Γ_as_a_median_of_three_cells": {"static": 3.27, "optical": 2.07}, "gap_at_Γ_eV": {"r²SCAN": 6.36, "r²SCAN+rVV10": 6.22, "PBEsol": 5.68, "HSE06": 7.25, "DD-PBE0": 10.12}}, "definitions": "An energy of solution is that of moving one atom from its own crystal (fcc Pd, relaxed in each semilocal method on a dense mesh), or from the vacuum, to the lowest site found in a cell. Any electrons go to or from the middle of that method's gap. A real contact sets another Fermi level, and each eV higher adds the charge × 1 eV, so a negative energy needn't mean that the metal dissolves. A charge is the whole cell's, and needn't be the guest's oxidation state. Its images are corrected by Kumagai and Oba's scheme. Charges from −1 to +2 were tried. A learned potential relaxed over 100 starts in a cell, in its voids and its bonds, and at each charge r²SCAN relaxed the lowest few and some others. The guest replaces no atom, so a slow reaction with the film could end lower. A charge has values only if r²SCAN leaves no loose electron, hole or spin in the film in at least half of the cells, though the film's own bonds may take up or give a pair of electrons. A level under 0 or over the gap lies in a band. Two of the film's atoms count as bonded up to 0.33 Å over their covalent radii's sum, unless both are Si, Ge, B or P and they share two or more N, O or C neighbours. A bond is listed as broken or made only if their distance also changes by over 0.5 Å, and a metal's contacts with metals, Si or Ge aren't listed.", "stablest_charge_at_mid-gap": {"r²SCAN": "0", "r²SCAN+rVV10": "0", "PBEsol": "0", "HSE06": "0", "DD-PBE0": "+1"}, "its_mean_energy_of_solution_eV": {"from_its_crystal": {"r²SCAN": 2.25, "r²SCAN+rVV10": 2.31, "PBEsol": 2.27}, "from_the_free_atom": {"r²SCAN": -1.85, "r²SCAN+rVV10": -2.13, "PBEsol": -2.17, "HSE06": -1.01, "DD-PBE0": -1.02}}, "references'_moments_μB": {"an_atom_of_its_crystal": {"r²SCAN": 0.4, "r²SCAN+rVV10": 0.4, "PBEsol": 0.2}}, "mean_charge_levels_over_the_valence_edge_eV": {"r²SCAN": {"+2/+1": 0.49, "+1/0": 2.23, "0/−1": 5.74}, "r²SCAN+rVV10": {"+2/+1": 0.5, "+1/0": 2.25, "0/−1": 5.73}, "PBEsol": {"+2/+1": 0.69, "+1/0": 1.42, "0/−1": 5.41}, "HSE06": {"+2/+1": 1.08, "+1/0": 3.17, "0/−1": 6.47}, "DD-PBE0": {"+2/+1": 2.33, "+1/0": 5.56, "0/−1": 8.35}}, "methods_agree_on": {"the_stablest_charge": false, "the_sign_from_its_crystal": true, "the_sign_from_the_free_atom": true}, "by_charge": {"−1": {"mean_from_its_crystal_eV": {"r²SCAN": 4.8, "r²SCAN+rVV10": 4.94, "PBEsol": 4.84}, "mean_from_the_free_atom_eV": {"r²SCAN": 0.71, "r²SCAN+rVV10": 0.5, "PBEsol": 0.39, "HSE06": 1.84, "DD-PBE0": 2.77}, "r²SCAN_lowest_sites": {"cell 1": {"from_its_crystal_eV": 4.79, "charge_correction_in_that_eV": 0.53, "film's_bonds_changed": {"broken": {"Si–C": 1}}, "neighbours_Å": "C 2.09, Si 2.23", "guest's_Bader_charge_e": -0.43, "cell's_moment_μB": 1.0, "guest's_Hirshfeld_moment_μB": 0.46, "highest_filled_level": {"over_the_film's_valence_edge_eV": 5.63, "share_on_the_guest": 0.39}, "lowest_empty_level": {"over_the_film's_valence_edge_eV": 6.71, "share_on_the_guest": 0.39}, "atoms_within_3.6_Å_of_the_guest_xyz": "C -0.81 -1.90 0.31; Si -0.58 0.80 -2.00; H 1.61 1.98 -0.27; H -1.39 -1.90 1.24; H -1.46 -2.17 -0.52; H 0.00 -2.64 0.36; O -0.38 -0.30 -3.23; H 0.86 -1.72 2.65; O -2.24 1.10 -2.12; C 1.65 3.02 0.06; O -0.16 2.60 2.31; O 0.02 2.20 -2.78"}, "cell 2": {"from_its_crystal_eV": 4.89, "charge_correction_in_that_eV": 0.52, "film's_bonds_changed": {"broken": {"Si–C": 1}}, "neighbours_Å": "C 2.09, Si 2.24", "guest's_Bader_charge_e": -0.46, "cell's_moment_μB": 1.0, "guest's_Hirshfeld_moment_μB": 0.48, "highest_filled_level": {"over_the_film's_valence_edge_eV": 5.45, "share_on_the_guest": 0.42}, "lowest_empty_level": {"over_the_film's_valence_edge_eV": 6.62, "share_on_the_guest": 0.42}, "atoms_within_3.6_Å_of_the_guest_xyz": "C -1.87 0.73 0.58; Si 0.28 -2.07 -0.80; H 0.58 2.44 -0.09; H -2.24 1.33 -0.26; H -1.70 1.37 1.45; H -2.60 -0.05 0.82; H 1.26 2.57 1.53; O -0.54 -3.27 0.10; C 0.85 3.15 0.71; O -0.19 -2.39 -2.38; O 1.82 -2.77 -0.91"}, "cell 3": {"from_its_crystal_eV": 4.72, "charge_correction_in_that_eV": 0.51, "film's_bonds_changed": {"broken": {"Si–C": 1}}, "neighbours_Å": "C 2.09, Si 2.23", "guest's_Bader_charge_e": -0.46, "cell's_moment_μB": 1.0, "guest's_Hirshfeld_moment_μB": 0.46, "highest_filled_level": {"over_the_film's_valence_edge_eV": 5.51, "share_on_the_guest": 0.39}, "lowest_empty_level": {"over_the_film's_valence_edge_eV": 6.63, "share_on_the_guest": 0.39}, "atoms_within_3.6_Å_of_the_guest_xyz": "C 0.89 -0.79 -1.72; Si -0.78 2.07 -0.31; H 1.40 0.58 1.93; H -0.57 -2.29 1.01; H 1.81 -0.24 -1.93; H 0.21 -0.69 -2.56; H 1.12 -1.85 -1.55; H -1.31 -2.44 -1.38; O -1.10 2.36 -1.97; O 0.21 3.38 0.06; O -2.25 2.58 0.35; C 2.17 0.57 2.72"}}}, "0": {"mean_from_its_crystal_eV": {"r²SCAN": 2.25, "r²SCAN+rVV10": 2.31, "PBEsol": 2.27}, "mean_from_the_free_atom_eV": {"r²SCAN": -1.85, "r²SCAN+rVV10": -2.13, "PBEsol": -2.17, "HSE06": -1.01, "DD-PBE0": -0.52}, "r²SCAN_lowest_sites": {"cell 1": {"from_its_crystal_eV": 2.25, "film's_bonds_changed": {"broken": {"Si–C": 1}}, "neighbours_Å": "H 1.96, C 2.00, Si 2.24, O 2.56", "guest's_Bader_charge_e": -0.35, "cell's_moment_μB": 0, "highest_filled_level": {"over_the_film's_valence_edge_eV": 2.16, "share_on_the_guest": 0.7}, "lowest_empty_level": {"over_the_film's_valence_edge_eV": 5.87, "share_on_the_guest": 0.3}, "atoms_within_3.6_Å_of_the_guest_xyz": "H -0.85 -1.63 0.68; C 0.97 1.72 -0.35; Si 0.14 0.57 2.16; H 1.39 1.52 -1.34; C -0.88 -2.32 -0.20; O -1.01 -0.35 -2.33; H 0.24 2.52 -0.40; H 1.77 2.00 0.34; H 0.11 -2.75 -0.37; Si -1.68 -1.75 -1.77; O -1.23 -0.03 2.86; O 1.34 -0.13 3.01; O 0.19 2.17 2.52; H -1.52 -3.12 0.18; Si -1.75 0.97 -2.96; O -2.63 1.62 -1.79"}, "cell 2": {"from_its_crystal_eV": 2.46, "film's_bonds_changed": {"broken": {"Si–C": 1}}, "neighbours_Å": "H 2.04, C 2.04, H 2.21, Si 2.22", "guest's_Bader_charge_e": -0.4, "cell's_moment_μB": 0, "highest_filled_level": {"over_the_film's_valence_edge_eV": 2.14, "share_on_the_guest": 0.69}, "lowest_empty_level": {"over_the_film's_valence_edge_eV": 5.8, "share_on_the_guest": 0.27}, "atoms_within_3.6_Å_of_the_guest_xyz": "H -0.47 1.22 -1.56; C 0.77 -1.70 0.82; H 1.64 1.14 0.95; Si -1.07 -1.53 -1.20; H 1.82 -1.44 0.97; H 0.28 -1.83 1.79; H 0.84 0.47 2.41; H 0.73 -2.63 0.27; H -1.79 2.02 -0.58; C -1.10 2.14 -1.42; C 1.65 1.11 2.05; O -0.03 -2.36 -2.15; O -2.19 -0.84 -2.18; H -0.43 2.98 -1.23; O -1.97 -2.58 -0.33; H 2.59 0.63 2.32"}, "cell 3": {"from_its_crystal_eV": 2.02, "film's_bonds_changed": {"broken": {"Si–C": 1}}, "neighbours_Å": "C 2.01, Si 2.22, O 2.27", "guest's_Bader_charge_e": -0.35, "cell's_moment_μB": 0, "highest_filled_level": {"over_the_film's_valence_edge_eV": 2.47, "share_on_the_guest": 0.73}, "lowest_empty_level": {"over_the_film's_valence_edge_eV": 5.98, "share_on_the_guest": 0.36}, "atoms_within_3.6_Å_of_the_guest_xyz": "C -1.78 0.89 -0.28; Si -0.98 -0.61 1.90; O 2.03 -1.02 -0.15; H -1.88 0.81 -1.37; H -1.68 1.94 0.02; H -2.69 0.47 0.17; Si 1.61 -2.60 -0.17; O 0.52 -2.81 -1.34; O -2.15 -1.75 1.67; O 0.08 -1.38 2.93; O -1.56 0.62 2.79; H 1.23 2.22 2.09; Si 3.38 -0.13 0.24; O 3.08 1.38 -0.29; H -0.42 2.83 2.00; O 1.03 -3.11 1.22; H 0.79 3.40 0.86"}}}, "+1": {"mean_from_its_crystal_eV": {"r²SCAN": 3.19, "r²SCAN+rVV10": 3.17, "PBEsol": 3.7}, "mean_from_the_free_atom_eV": {"r²SCAN": -0.9, "r²SCAN+rVV10": -1.27, "PBEsol": -0.74, "HSE06": -0.55, "DD-PBE0": -1.02}, "r²SCAN_lowest_sites": {"cell 1": {"from_its_crystal_eV": 3.26, "charge_correction_in_that_eV": 0.45, "film's_bonds_changed": "none", "neighbours_Å": "H 2.28, O 2.34, O 2.37, O 2.48", "guest's_Bader_charge_e": 0.66, "cell's_moment_μB": 1.0, "guest's_Hirshfeld_moment_μB": 0.83, "highest_filled_level": {"over_the_film's_valence_edge_eV": 0.26, "share_on_the_guest": 0.91}, "lowest_empty_level": {"over_the_film's_valence_edge_eV": 1.89, "share_on_the_guest": 0.8}, "atoms_within_3.6_Å_of_the_guest_xyz": "H 0.00 -0.75 2.15; O -0.81 2.19 0.14; O 0.96 0.77 -2.03; O 0.75 -2.36 -0.04; H -1.76 -0.68 1.69; C -0.97 -0.28 2.34; H -0.89 0.80 2.26; O 2.59 -1.10 -1.36; O 1.71 2.68 0.55; Si 2.57 0.40 -1.95; O -1.40 1.70 -2.40; Si 0.24 3.12 1.02; Si -1.95 2.46 -1.06; Si 1.85 -2.52 -1.28; Si -0.41 -3.46 0.42; Si 0.05 1.64 -3.11"}, "cell 2": {"from_its_crystal_eV": 3.14, "charge_correction_in_that_eV": 0.44, "film's_bonds_changed": "none", "neighbours_Å": "O 2.17, O 2.20, O 2.40", "guest's_Bader_charge_e": 0.68, "cell's_moment_μB": 1.0, "guest's_Hirshfeld_moment_μB": 0.85, "highest_filled_level": {"over_the_film's_valence_edge_eV": 0.55, "share_on_the_guest": 0.91}, "lowest_empty_level": {"over_the_film's_valence_edge_eV": 2.03, "share_on_the_guest": 0.82}, "atoms_within_3.6_Å_of_the_guest_xyz": "O 2.01 0.03 -0.84; O -2.04 -0.07 0.82; O -0.15 0.03 2.40; O -2.13 -1.24 -1.51; O 1.43 2.53 -0.57; Si -1.78 0.27 2.43; Si -2.74 -1.31 -0.02; Si 2.37 -1.50 -1.42; O 1.04 -2.09 -2.11; Si 2.64 1.56 -0.98"}, "cell 3": {"from_its_crystal_eV": 3.19, "charge_correction_in_that_eV": 0.45, "film's_bonds_changed": "none", "neighbours_Å": "O 2.26, O 2.30, O 2.38, O 2.48", "guest's_Bader_charge_e": 0.68, "cell's_moment_μB": 1.0, "guest's_Hirshfeld_moment_μB": 0.84, "highest_filled_level": {"over_the_film's_valence_edge_eV": 0.51, "share_on_the_guest": 0.92}, "lowest_empty_level": {"over_the_film's_valence_edge_eV": 2.11, "share_on_the_guest": 0.81}, "atoms_within_3.6_Å_of_the_guest_xyz": "O -1.30 -1.64 0.85; O 1.28 1.47 -1.22; O -1.28 1.56 -1.26; O 1.08 -1.33 1.80; H 0.13 0.87 2.74; Si 0.03 2.50 -1.56; Si -0.19 -2.37 1.83; H -1.81 -1.33 -2.27; O -3.51 -0.31 0.37; Si -2.36 1.03 -2.44; Si 2.77 1.22 -1.86; Si -2.95 -1.56 1.22; H -0.74 -0.54 -3.44; C -1.77 -0.59 -3.07"}}}, "+2": {"mean_from_its_crystal_eV": {"r²SCAN": 5.88, "r²SCAN+rVV10": 5.79, "PBEsol": 5.85}, "mean_from_the_free_atom_eV": {"r²SCAN": 1.79, "r²SCAN+rVV10": 1.35, "PBEsol": 1.4, "HSE06": 1.99, "DD-PBE0": 1.71}, "r²SCAN_lowest_sites": {"cell 1": {"from_its_crystal_eV": 5.97, "charge_correction_in_that_eV": 1.63, "film's_bonds_changed": {"broken": {"Si–C": 1}, "made": {"Si–O": 1}}, "neighbours_Å": "C 1.98, O 2.08, O 2.12, O 2.39", "guest's_Bader_charge_e": 0.62, "cell's_moment_μB": 0, "highest_filled_level": {"over_the_film's_valence_edge_eV": -0.67, "share_on_the_guest": 0.82}, "lowest_empty_level": {"over_the_film's_valence_edge_eV": 2.11, "share_on_the_guest": 0.49}, "atoms_within_3.6_Å_of_the_guest_xyz": "C 0.40 -1.80 -0.70; O 1.81 0.78 -0.68; O -1.86 -0.46 0.91; O -1.39 1.93 0.16; H -0.38 -1.93 -1.46; H 1.40 -1.80 -1.12; H 0.28 -2.53 0.11; Si -2.64 0.94 0.51; Si 2.08 1.37 -2.21; Si 3.35 0.97 -0.06; Si -2.45 -1.84 1.70; H -0.06 -0.22 3.51"}, "cell 2": {"from_its_crystal_eV": 5.69, "charge_correction_in_that_eV": 1.58, "film's_bonds_changed": {"broken": {"Si–C": 1}, "made": {"Si–O": 1}}, "neighbours_Å": "C 1.97, O 2.21, O 2.23", "guest's_Bader_charge_e": 0.61, "cell's_moment_μB": 0, "highest_filled_level": {"over_the_film's_valence_edge_eV": -0.71, "share_on_the_guest": 0.85}, "lowest_empty_level": {"over_the_film's_valence_edge_eV": 1.67, "share_on_the_guest": 0.5}, "atoms_within_3.6_Å_of_the_guest_xyz": "C 0.05 -1.80 -0.79; O -0.13 0.88 -2.02; O 0.37 -0.92 2.00; H 1.09 -2.12 -0.72; H -0.62 -2.42 -0.18; H -0.30 -1.70 -1.82; Si 1.30 1.75 -2.10; O 2.45 0.73 -1.67; O -2.17 -0.57 2.39; Si -0.94 -1.44 2.86; Si -1.63 1.16 -2.73; O 2.98 -0.36 1.58; O 1.12 3.01 -1.10; Si 1.95 -1.02 2.59; O 0.59 2.61 2.15; O -2.53 1.91 -1.61"}, "cell 3": {"from_its_crystal_eV": 5.99, "charge_correction_in_that_eV": 1.57, "film's_bonds_changed": {"broken": {"Si–C": 1}, "made": {"Si–O": 1}}, "neighbours_Å": "C 1.98, H 2.00, H 2.17, O 2.24, O 2.54", "guest's_Bader_charge_e": 0.56, "cell's_moment_μB": 0, "highest_filled_level": {"over_the_film's_valence_edge_eV": -0.62, "share_on_the_guest": 0.8}, "lowest_empty_level": {"over_the_film's_valence_edge_eV": 1.95, "share_on_the_guest": 0.46}, "atoms_within_3.6_Å_of_the_guest_xyz": "C -1.64 0.04 -1.11; H -0.12 1.99 0.17; H -0.34 1.10 1.83; O 0.90 -1.66 -1.21; C -0.64 1.92 1.16; H -1.24 -0.08 -2.12; H -2.22 -0.82 -0.78; O 2.40 -0.64 0.56; H -2.18 0.97 -0.98; H -1.72 1.91 1.02; Si 2.40 -0.91 -1.04; O 2.29 0.56 -1.68; O -0.39 -3.12 0.53; Si 0.30 -3.17 -0.93; O -2.72 -0.19 1.95"}}}}, "run_times": ["the guest's starting places, by geometry alone, 3 runs: 9 to 20 s each on 4 vCPUs (AMD EPYC 9755).", "relaxations with a learned potential, and not DFT, 24 runs (126 atoms): 3 to 23 s each on one shared H100.", "relaxations at each charge, in r²SCAN at the searches' cutoff, in our DFT code, 3 runs (126 atoms): 127 to 142 s each on one H100.", "single points in r²SCAN, then r²SCAN+rVV10, then PBEsol, with the search for lower states, in our DFT code, 15 runs (125 to 126 atoms): 50 to 329 s each on 8 vCPUs (AMD EPYC, AMD EPYC 9755, Intel Xeon).", "single points in HSE06, then DD-PBE0, with the search for lower states, in our DFT code, 3 runs (125 atoms): 14 to 23 s each on one H200.", "single points in HSE06, then DD-PBE0, with the search for lower states, in our DFT code, 12 runs (126 atoms): 767 to 1,206 s each on 16 vCPUs (AMD EPYC 9755, Intel Xeon 6975P-C).", "relaxations of the film with the guest taken out, in r²SCAN at the searches' cutoff, in our DFT code, 3 runs (125 atoms): 488 to 633 s each on 4 vCPUs (AMD EPYC 9755).", "relaxations at each charge, in r²SCAN at the searches' cutoff, in our DFT code (126 atoms): 425 s on 4 vCPUs (AMD EPYC 9755).", "the free atom in r²SCAN, in our DFT code (1 atoms): 465 s on 8 vCPUs (AMD EPYC).", "the free atom in r²SCAN+rVV10, in our DFT code (1 atoms): 400 s on 8 vCPUs (AMD EPYC).", "the free atom in PBEsol, in our DFT code (1 atoms): 123 s on 8 vCPUs (AMD EPYC).", "the free atom in HSE06, in our DFT code (1 atoms): 120 s on 8 vCPUs (AMD EPYC).", "the free atom in DD-PBE0, in our DFT code (1 atoms): 220 s on 8 vCPUs (AMD EPYC 9755).", "the guest's own crystal, relaxed in r²SCAN, in our DFT code (1 atoms): 10 s on 8 vCPUs (AMD EPYC).", "the guest's own crystal, relaxed in r²SCAN+rVV10, in our DFT code (1 atoms): 13 s on 8 vCPUs (AMD EPYC).", "the guest's own crystal, relaxed in PBEsol, in our DFT code (1 atoms): 11 s on 8 vCPUs (AMD EPYC)."]}